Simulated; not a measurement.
{"formula": "C31H32BrN3O3", "space_group": "P1", "property": "band gap", "method": {"name": "HSE06, without phonons or spin–orbit coupling, but for the values that name the coupling", "program": "dft", "known_error": ""}, "notes": ["Coordinates of k are in the reciprocal axes of the conventional cell."], "values": {"band_gap_eV": 3.92, "gap_type": "direct", "valence_top_at": "zone-boundary point k = (0.5, 0, −0.5)", "conduction_bottom_at": "zone-boundary point k = (0.5, 0, −0.5)", "least_direct_gap_eV": 3.92, "band_gap_with_spin_orbit_eV": 3.92}, "structure": {"cell": {"a": 7.707, "b": 9.279, "c": 9.648, "alpha": 90.07, "beta": 102.97, "gamma": 104.33}, "sites": [["C", "1a", 0, 0, 0], ["C", "1a", 0.0068, 0.2516, 0.4718], ["C", "1a", 0.0964, 0.6088, 0.1713], ["C", "1a", 0.1441, 0.6937, 0.4907], ["C", "1a", 0.1496, 0.3017, 0.7657], ["C", "1a", 0.1681, 0.8165, 0.0071], ["C", "1a", 0.2018, 0.6804, 0.0638], ["C", "1a", 0.2332, 0.4127, 0.2879], ["C", "1a", 0.2714, 0.2931, 0.6646], ["C", "1a", 0.2883, 0.6571, 0.4219], ["C", "1a", 0.3069, 0.3461, 0.4268], ["C", "1a", 0.3314, 0.628, 0.0186], ["C", "1a", 0.3748, 0.9241, 0.3462], ["C", "1a", 0.3869, 0.8439, 0.8771], ["C", "1a", 0.4183, 0.7888, 0.3753], ["C", "1a", 0.4266, 0.707, 0.9209], ["C", "1a", 0.4835, 0.9266, 0.7832], ["C", "1a", 0.4863, 0.0326, 0.2827], ["C", "1a", 0.5572, 0.6547, 0.8675], ["C", "1a", 0.5792, 0.7669, 0.3453], ["C", "1a", 0.5851, 0.2777, 0.0099], ["C", "1a", 0.6103, 0.8747, 0.7309], ["C", "1a", 0.6117, 0.367, 0.1329], ["C", "1a", 0.6438, 0.7377, 0.7731], ["C", "1a", 0.6439, 0.0085, 0.2503], ["C", "1a", 0.6919, 0.8753, 0.2836], ["C", "1a", 0.723, 0.3001, 0.9347], ["C", "1a", 0.7761, 0.4744, 0.1818], ["C", "1a", 0.8863, 0.4092, 0.9832], ["C", "1a", 0.8891, 0.2564, 0.5774], ["C", "1a", 0.9159, 0.4954, 0.1082], ["H", "1a", 0.0089, 0.1348, 0.451], ["H", "1a", 0.065, 0.5905, 0.5238], ["H", "1a", -0.0149, 0.0035, 0.8852], ["H", "1a", 0.0577, 0.6997, 0.2181], ["H", "1a", 0.1118, 0.0929, 0.0546], ["H", "1a", 0.0492, 0.7466, 0.4203], ["H", "1a", 0.1459, 0.4187, 0.7788], ["H", "1a", 0.211, 0.7691, 0.5848], ["H", "1a", 0.2007, 0.2627, 0.8698], ["H", "1a", 0.2506, 0.944, 0.3685], ["H", "1a", 0.2816, 0.177, 0.6532], ["H", "1a", 0.3114, 0.2331, 0.3957], ["H", "1a", 0.3705, 0.6011, 0.4997], ["H", "1a", 0.3626, 0.5256, 0.0575], ["H", "1a", 0.4098, 0.3644, 0.707], ["H", "1a", 0.4484, 0.408, 0.4765], ["H", "1a", 0.4467, 0.1348, 0.2552], ["H", "1a", 0.4527, 0.031, 0.7507], ["H", "1a", 0.4593, 0.1899, 0.9748], ["H", "1a", 0.5027, 0.3529, 0.1893], ["H", "1a", 0.5883, 0.5509, 0.9017], ["H", "1a", 0.6129, 0.6611, 0.3675], ["H", "1a", 0.684, 0.9382, 0.6584], ["H", "1a", 0.7071, 0.2317, 0.8394], ["H", "1a", 0.7279, 0.0927, 0.1986], ["H", "1a", 0.7531, 0.18, 0.5401], ["H", "1a", 0.8142, 0.8552, 0.2577], ["H", "1a", 0.7976, 0.5421, 0.2791], ["H", "1a", 0.872, 1.0041, 1.0278], ["H", "1a", 0.8728, 0.37, 0.5893], ["H", "1a", 0.9459, 0.2925, 0.3709], ["H", "1a", 0.9934, 0.4249, 0.9252], ["O", "1a", 0.0338, 0.8609, 0.0488], ["O", "1a", 0.1958, 0.3381, 0.1746], ["O", "1a", 0.9678, 0.2111, 0.7126], ["N", "1a", 0.1929, 0.3446, 0.5278], ["N", "1a", 0.2047, 0.5507, 0.2954], ["N", "1a", 0.2578, 0.8966, 0.922], ["Br", "1a", 0.8163, 0.6667, 0.6961]], "relaxed_in": "r²SCAN+rVV10", "starting_structure": "a measured one from the Crystallography Open Database"}, "ground_state": {"method": "r²SCAN+rVV10", "program": "dft", "energy_above_hull_meV_per_atom": 206, "band_gap_eV": 3.18, "magnetic_order": "none"}, "notes_on_the_results": {"notes": ["The valence bands are as high at the zone-boundary point k = (0.5, −0.5, 0), to within 0.01 eV.", "Spin–orbit coupling doesn't change the gap in r²SCAN on this structure, and so is taken not to change HSE06's.", "The remaining notes are on the crystal's structure and ground state.", "Its volume ends 6% smaller than in the measured structure from which it began. The calculation leaves out thermal and zero-point expansion."]}, "run_times": {"this_property": ["HSE06 single point with band energies (70 atoms, 12 k-points, bands at 6 k-points): 41 s on 32 vCPUs (Intel Xeon).", "r²SCAN single point, 2 runs (70 atoms): 17 s (18 k-points) and 41 s (72 k-points) on 16 vCPUs (Intel Xeon).", "r²SCAN single point with band energies, 2 runs (70 atoms, 18 k-points): 66 s (bands at 62 k-points) and 68 s (bands at 96 k-points) on 16 vCPUs (Intel Xeon).", "r²SCAN+SOC single point with band energies (70 atoms, 18 k-points, with a search for the band edges over many further k-points): 2.6 min on 16 vCPUs (Intel Xeon).", "Together these used 1.9 vCPU-hours.", "Of these, the runs added for a study of the band edges with spin–orbit coupling (methods run: r²SCAN, r²SCAN+SOC) used 93 vCPU-minutes.", "A calculation may also rest on runs that weren't added for it."]}}